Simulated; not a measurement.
{"formula": "Ni3Rh2", "space_group": "Immm", "property": "electric field gradients and quadrupole couplings", "method": {"name": "r²SCAN", "program": "our DFT code", "known_error": "In our tests on 74 crystals, none a known magnet or with a U, 83 quadrupole couplings lay typically 10% from the measured ones, but small ones can be far off, and in four salts with nearly degenerate d orbitals Fe's Mössbauer splittings were mostly 1.6 to 3 times too large."}, "notes": ["The gradients are for atoms at rest. Vzz is the tensor's principal value of largest size. A coupling is the size of eQVzz/h, for the isotope's tabulated quadrupole moment Q (Stone, IAEA, INDC(NDS)-0833, 2021). A site's number counts its element's sites in the structure's order.", "The gradients are those of the magnetic state, whose order, uneven filling of the orbitals or slight distortion can give a site a gradient or an asymmetry that the structure's symmetry forbids. Where it makes a site's atoms differ, the largest is given. An NQR line leaves out the hyperfine field of that order, which would split it.", "The remaining notes are on the crystal's structure and ground state.", "r²SCAN can give a metal moments that are too large, or that the real one lacks, and can choose the wrong order."], "caution": "Some of these results are doubtful; see the notes after them.", "structure": {"cell": {"a": 2.602, "b": 3.61, "c": 12.872}, "sites": [["Ni", "2a", 0, 0, 0], ["Ni", "4i", 0, 0, 0.2006], ["Rh", "4i", 0, 0, 0.3968]], "relaxed_in": "r²SCAN", "starting_structure": "a calculated one from the Alexandria database"}, "values": {"sites": {"Ni1": {"Vzz_1e21_V_per_m2": -2.59, "asymmetry": 0.62, "Vzz_axis": "along b", "isotope": "61Ni", "quadrupole_coupling_size_MHz": 10.1, "highest_NQR_line_MHz": 5.39}, "Ni2": {"Vzz_1e21_V_per_m2": -1.44, "asymmetry": 0.91, "Vzz_axis": "along b", "isotope": "61Ni", "quadrupole_coupling_size_MHz": 5.65, "highest_NQR_line_MHz": 3.19}, "Rh": {"Vzz_1e21_V_per_m2": 0.76, "asymmetry": 0.39}}}, "ground_state": {"method": "r²SCAN", "program": "our DFT code", "energy_above_hull_meV_per_atom": 18, "magnetic_order": "ferromagnetic"}, "notes_on_the_results": {"notes": ["By Löwdin's projections, Ni1's d orbitals hold 8.72 electrons, and dxy + dx²−y² − (dxz + dyz)/2 − dz² is −0.04, with z along the axis of Vzz; Ni2's d orbitals hold 8.73 electrons, and dxy + dx²−y² − (dxz + dyz)/2 − dz² is −0.03, with z along the axis of Vzz. These counts move charge from anions to cations, so they compare only between sites with like neighbours, and to about 0.03 electron. A positive imbalance makes Vzz more positive, but uneven p orbitals, which aren't counted, often outweigh it.", "The gradient at Ni1 and Ni2 is less sure than the known error says. In our repeats of gradients over 0.3 × 10²¹ V/m² that passed our other checks, our DFT code's and VASP's sizes differed by over a quarter at 17 of 48 sites of Ni and 12 of 44 of Ir, against 4% of all others.", "At Rh, a coarser mesh of k-points may change the gradient by up to a quarter, or by 0.04 × 10²¹ V/m² where it is small.", "Where the asymmetry is near 1, Vzz's sign and axis say little.", "The remaining notes are on the crystal's structure and ground state.", "The ground state leaves out spin–orbit coupling, which is strong on Rh, and can change or remove the moments, and with them the order and any gap."]}, "run_times": {"this_property": ["Our DFT code, r²SCAN single point with electric field gradients, 2 runs (5 atoms, spin-polarised): 39 s (3,125 k-points) and 77 s (7,500 k-points) on 16 vCPUs (AMD EPYC).", "Our DFT code, r²SCAN single point (5 atoms, 1,620 k-points, spin-polarised): 56 s on 4 vCPUs (AMD EPYC).", "Together these used 35 vCPU-minutes."]}}